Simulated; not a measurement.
{"material": "PdGe on Ga₂AsSb(001)", "family": "semiconductors under one contact", "design": {"semiconductor": "Ga2AsSb", "face": "(001)", "contact": "PdGe"}, "name": "PdGe on Ga₂AsSb(001)", "semiconductor": "Ga2AsSb", "semiconductor_face": "(001)", "contact": "PdGe", "contact_structure": "MnP type", "contact_space_group": "Pnma", "spin": "none, so any magnetic order is left out", "terminating_element": null, "segregated_element": null, "method": "Periodic cells of alternating semiconductor and contact, each with two interfaces and its own orientation of the contact, which takes the strain. The learned potential PET-MAD chose each cell's endings and arrangement. Our DFT code then relaxed all but the semiconductor's middle in r²SCAN (PAW, 480 eV). A barrier joins r²SCAN's Fermi level to the bulk's HSE06 band edges through the electrostatic potential in that middle, with spin–orbit coupling in the valence edge. It and the interface energy are means of the cell's two interfaces. The interface energy is against the bulk semiconductor and the strained contact, whose strain energy is the learned potential's, at the chemical potentials given, which are in the middle of any range that is left free, and against the pure element for any added atoms. That with no reservoir has each cell at the potentials that favour it least, of those that the two crystals allow with the difference between the two mixed elements held as given. A relaxation has settled once its forces are under 0.12 eV/Å and the next step promises under 0.03 eV, or once they are under 0.35 eV/Å and two steps have gained under 0.03 eV.", "check_against_measurements": {"summary": "The calculated electron barriers were compared with 84 published values, for cleanly laid metals and a few silicides on 16 semiconductors, and their difference between two semiconductors under one contact was 0.42 eV off (root mean square), or 0.38 eV without two partly finished cases. Diamond, SiC, GaN and ZnO were then set aside, as their barriers had been 0.6 to 1.2 eV off in separate checks of changing the contact, and on the other eleven it was 0.30 eV off, against 0.58 eV for predicting none, with barriers that were 0.16 eV too low on average, and nearly 0.4 eV on ZnS, ZnTe and CdTe. The difference between two contacts on one III–V crystal was worse than predicting none, and so was that between two nitrides or other such compounds on Si or Ge. On Ge, counting a later comparison, six of the seven contacts that were calculated under 0.35 eV measure 0.49 to 0.60. The ordered alloys, InAs, GaSb, AlSb, AlP, BP, BAs, BeTe, CdSe, the polar faces of CdS, compound contacts on any of these but Si and Ge, hole barriers, interface energies and the effect of changing the face are unchecked.", "properties": {"electron barrier": {"bar": "missed, with an error in a change of 0.42 eV, against a bar of 0.40 and 1.50 for predicting no change, once two partly finished cases are counted", "least_change_taken_as_resolved": "0.45 eV"}}, "failed": {"a barrier's change between two contacts on one III–V crystal": "an error in a change of 0.22 eV, against a bar of 0.40 and 0.17 for predicting no change", "a barrier's change between two nitrides or other such compounds on Si or Ge": "an error in a change of 0.36 eV, against a bar of 0.40 and 0.26 for predicting no change"}}, "notes": ["arsenic's chemical potential is against its layers as r²SCAN relaxed them, which lie much further apart than in grey arsenic", "every interface is clean and at 0 K; the search lets the outer 3 to 4 Å of each crystal mix, which for a reactive metal can take up most or all of the contact, as that may be only 11 Å thick", "the search is short and can miss the lowest arrangement, and the barriers have no image lowering or band bending", "the k-mesh is shifted to leave out the zone's centre, so states at a band's very edge aren't sampled; a negative barrier means that the Fermi level lies in the band, and its size is rough", "VASP supplied the band edges' small steps from the k-mesh to the true extrema, and the spin–orbit shift", "the two mixed elements' chemical potentials differ as the energies of formation of GaAs and GaSb do, or as nearly as the contact allows", "Ga₂AsSb is an ordered crystal, which stands for the alloy with equal parts", "a parent compound's calculated gap is 0.2 to 0.4 eV too narrow, so this crystal's is probably narrower than the real alloy's"], "caution": "Some of these results are doubtful; see the notes after them.", "electron_barrier_eV": 0.22, "hole_barrier_eV": 0.19, "hse06_band_gap_eV": 0.41, "interface_energy_J_per_m2": 0.51, "interface_energy_with_no_reservoir_J_per_m2": 0.95, "values_are": "means over the cells", "cells_without_a_result": 0, "barrier_standard_error_eV": 0.07, "barrier_standard_error_is": "from the 0.14 eV by which such a contact's cells usually scatter", "chemical_potentials_against_the_elements_eV": {"Ga": -0.2, "As": -0.63, "Sb": -0.2, "Pd": -0.42, "Ge": -0.42}, "cells": [{"contact_face": "(001)", "contact_strains_percent": [2.2, -0.4], "area_angstrom2": 104.6, "formula": "As24Ga54Ge50Pd62Sb24", "electron_barrier_eV": 0.14, "hole_barrier_eV": 0.27, "interface_energy_J_per_m2": 0.54, "rough_electron_barriers_at_the_semiconductors_upper_and_lower_faces_from_the_field_in_its_middle_eV": [0.21, 0.08], "k_mesh": [4, 2, 1], "largest_force_eV_per_angstrom": 0.092, "relaxation_settled": true, "thickest_mixed_layer_angstrom": 1.0, "contact_atoms": 112, "contact_atoms_over_3.6_angstrom_from_the_semiconductors": 73, "structure_from_the_learned_potential": {"lattice_angstrom": [[4.176, 4.176, 0.0], [-12.527, 12.527, 0.0], [-0.674, -3.063, 42.143]], "species": ["Pd", "Pd", "Pd", "Pd", "Pd", "Ge", "Ge", "Ge", "Ge", "Ge", "Ge", "Ge", "Ge", "Ge", "Ge", "Pd", "Pd", "Pd", "Pd", "Pd", "Pd", "Pd", "Pd", "Pd", "Pd", "Ga", "Ga", "Ga", "Ga", "Ga", "Pd", "Ga", "Sb", "Sb", "Sb", "Sb", "Sb", "Sb", "Ga", "Ga", "Ga", "Ga", "Ga", "Ga", "As", "As", "As", "As", "As", "As", "Ga", "Ga", "Ga", "Ga", "Ga", "Ga", "Sb", "Sb", "Sb", "Sb", "Sb", "Sb", "Ga", "Ga", "Ga", "Ga", "Ga", "Ga", "As", "As", "As", "As", "As", "As", "Ga", "Ga", "Ga", "Ga", "Ga", "Ga", "Sb", "Sb", "Sb", "Sb", "Sb", "Sb", "Ga", "Ga", "Ga", "Ga", "Ga", "Ga", "As", "As", "As", "As", "As", "As", "Ga", "Ga", "Ga", "Ga", "Ga", "Ga", "Sb", "Sb", "Sb", "Sb", "Sb", "Sb", "Ga", "Ga", "Ga", "Ga", "Ga", "Ga", "As", "As", "As", "As", "As", "Ga", "Ga", "Ga", "Pd", "As", "Ga", "Ga", "Ga", "Pd", "Pd", "Pd", "Pd", "Pd", "Pd", "Pd", "Pd", "Pd", "Pd", "Ge", "Ge", "Ge", "Ge", "Ge", "Ge", "Ge", "Ge", "Ge", "Ge", "Pd", "Pd", "Pd", "Pd", "Pd", "Pd", "Pd", "Pd", "Pd", "Pd", "Ge", "Ge", "Ge", "Ge", "Ge", "Ge", "Ge", "Ge", "Ge", "Ge", "Pd", "Pd", "Pd", "Pd", "Pd", "Pd", "Pd", "Pd", "Pd", "Pd", "Ge", "Ge", "Ge", "Ge", "Ge", "Ge", "Ge", "Ge", "Ge", "Ge", "Pd", "Pd", "Pd", "Pd", "Pd", "Pd", "Pd", "Pd", "Pd", "Pd", "Ge", "Ge", "Ge", "Ge", "Ge", "Ge", "Ge", "Ge", "Ge", "Ge", "Pd", "Pd", "Pd", "Pd", "Pd"], "cartesian_positions_angstrom": [[-6.332, 8.238, -16.183], [-3.909, 5.754, -16.131], [-11.343, 13.19, -16.147], [-1.35, 3.24, -16.115], [-9.001, 10.811, -16.086], [1.182, 3.276, -15.398], [-6.332, 10.815, -15.407], [-3.825, 8.321, -15.38], [-1.282, 5.814, -15.333], [-8.841, 13.322, -15.266], [-3.48, 11.177, -14.488], [-8.546, 16.08, -14.354], [1.614, 6.191, -14.348], [-6.02, 13.636, -14.24], [-1.039, 8.567, -14.22], [-7.709, 9.471, -13.914], [-2.734, 4.546, -13.815], [-5.124, 6.9, -13.814], [-0.024, 1.823, -13.832], [-10.263, 12.073, -13.679], [1.838, 4.069, -13.073], [-5.513, 11.383, -13.051], [-3.22, 9.186, -13.015], [-0.422, 6.38, -12.936], [-8.105, 14.067, -12.864], [-8.057, 11.519, -12.506], [-0.697, 3.897, -12.524], [-2.896, 6.691, -12.465], [-5.864, 8.938, -12.329], [-10.574, 14.17, -12.203], [-12.422, 12.592, -11.504], [-6.072, 6.588, -11.403], [-4.355, 10.426, -10.455], [-0.996, 2.196, -10.408], [0.259, 6.279, -10.321], [-7.524, 14.434, -10.306], [-8.817, 10.447, -10.122], [-3.902, 6.201, -10.038], [-8.312, 16.66, -8.878], [-0.065, 4.162, -8.712], [-4.21, 12.469, -8.665], [-4.154, 8.402, -8.691], [0.037, 8.265, -8.556], [-8.344, 12.515, -8.577], [-6.261, 12.486, -7.23], [-10.483, 12.64, -7.321], [-2.088, 8.386, -7.269], [-6.267, 8.352, -7.328], [2.11, 4.114, -7.417], [-2.058, 4.173, -7.211], [-6.271, 10.404, -5.889], [-10.445, 10.484, -5.929], [-2.093, 6.293, -5.889], [-6.255, 6.287, -5.907], [-10.443, 14.661, -5.905], [2.101, 6.206, -5.932], [-4.176, 10.439, -4.326], [-8.351, 10.439, -4.326], [0.0, 6.264, -4.326], [-4.176, 6.264, -4.326], [-8.351, 14.615, -4.326], [0.0, 2.088, -4.326], [-8.351, 8.351, -2.748], [-8.351, 12.527, -2.748], [-4.176, 4.176, -2.748], [-4.176, 8.351, -2.748], [0.0, 0.0, -2.748], [0.0, 4.176, -2.748], [-6.264, 12.527, -1.374], [-10.439, 12.527, -1.374], [-2.088, 8.351, -1.374], [-6.264, 8.351, -1.374], [2.088, 4.176, -1.374], [-2.088, 4.176, -1.374], [-6.264, 10.439, 0.0], [-10.439, 10.439, 0.0], [-2.088, 6.264, 0.0], [-6.264, 6.264, 0.0], [-10.439, 14.615, 0.0], [2.088, 6.264, 0.0], [-4.176, 10.439, 1.579], [-8.351, 10.439, 1.579], [0.0, 6.264, 1.579], [-4.176, 6.264, 1.579], [-8.351, 14.615, 1.579], [0.0, 2.088, 1.579], [-8.351, 8.351, 3.158], [-8.351, 12.527, 3.158], [-4.176, 4.176, 3.158], [-4.176, 8.351, 3.158], [0.0, 0.0, 3.158], [0.0, 4.176, 3.158], [-6.264, 12.527, 4.531], [-10.439, 12.527, 4.531], [-2.088, 8.351, 4.531], [-6.264, 8.351, 4.531], [2.088, 4.176, 4.531], [-2.088, 4.176, 4.531], [-6.246, 10.446, 5.89], [-10.419, 10.456, 5.904], [-2.099, 6.252, 5.88], [-6.315, 6.26, 5.879], [-10.432, 14.624, 5.959], [2.141, 6.252, 5.949], [-4.226, 6.215, 7.404], [-0.021, 6.116, 7.463], [-4.195, 10.483, 7.505], [-8.308, 10.438, 7.488], [-8.294, 14.649, 7.525], [0.023, 2.17, 7.639], [-0.166, 8.25, 8.884], [-4.298, 8.302, 8.942], [-8.076, 12.511, 9.059], [-12.459, 12.554, 9.144], [-8.314, 8.403, 9.143], [-0.35, 4.256, 9.345], [-2.211, 8.235, 10.167], [-10.165, 12.791, 10.344], [-2.514, 3.893, 10.46], [-6.205, 8.401, 10.557], [-6.12, 12.482, 10.62], [2.435, 5.813, 11.147], [-2.579, 10.292, 11.358], [-6.66, 14.698, 11.425], [-8.419, 16.57, 11.582], [0.208, 4.72, 11.895], [-9.985, 14.742, 12.033], [-4.963, 10.113, 12.237], [-2.537, 7.184, 12.385], [-2.272, 4.702, 12.84], [0.087, 2.417, 12.917], [-5.091, 7.364, 12.942], [-7.377, 9.638, 12.954], [-9.909, 12.35, 12.957], [-5.958, 12.202, 13.21], [-0.296, 6.796, 13.566], [2.16, 4.406, 13.63], [-7.896, 14.524, 13.629], [-2.902, 9.359, 13.732], [-4.495, 5.148, 14.048], [-9.445, 10.264, 14.215], [-12.031, 12.82, 14.271], [-2.007, 2.694, 14.339], [-7.177, 7.677, 14.33], [-6.632, 10.695, 15.119], [-1.66, 5.528, 15.191], [-9.173, 13.095, 15.23], [-4.27, 8.003, 15.272], [0.846, 3.079, 15.283], [-6.661, 13.183, 15.908], [-1.583, 8.075, 15.937], [-9.162, 15.668, 15.998], [0.867, 5.583, 16.009], [-4.191, 10.546, 16.043], [-8.686, 11.001, 16.645], [-11.221, 13.546, 16.703], [-1.217, 3.508, 16.717], [-3.687, 5.973, 16.631], [-6.335, 8.585, 16.67], [-4.652, 12.656, 17.39], [-7.094, 15.177, 17.386], [2.92, 5.149, 17.446], [0.4, 7.637, 17.408], [-2.065, 10.132, 17.359], [-7.417, 12.354, 18.332], [-9.917, 14.86, 18.385], [0.103, 4.827, 18.402], [-2.416, 7.323, 18.329], [-4.952, 9.818, 18.392], [-7.492, 9.803, 19.077], [-9.95, 12.287, 19.07], [0.061, 2.285, 19.108], [-2.455, 4.784, 19.08], [-4.964, 7.274, 19.052], [-5.397, 11.888, 19.799], [-7.873, 14.381, 19.803], [2.141, 4.366, 19.843], [-0.376, 6.879, 19.808], [-2.88, 9.36, 19.798], [-9.515, 10.256, 20.522], [-11.995, 12.757, 20.526], [-1.995, 2.748, 20.537], [-4.501, 5.248, 20.512], [-7.01, 7.749, 20.503], [-6.708, 10.558, 21.474], [-9.194, 13.065, 21.483], [0.824, 3.044, 21.524], [-1.678, 5.547, 21.485], [-4.199, 8.062, 21.496], [-6.65, 13.097, 22.187], [-9.142, 15.617, 22.2], [0.864, 5.61, 22.212], [-1.629, 8.09, 22.184], [-4.166, 10.636, 22.189], [-8.753, 11.006, 22.924], [-11.221, 13.513, 22.945], [-1.227, 3.523, 22.955], [-3.721, 5.993, 22.921], [-6.253, 8.545, 22.937], [-4.622, 12.653, 23.672], [-7.111, 15.136, 23.642], [2.922, 5.14, 23.64], [0.406, 7.644, 23.669], [-2.109, 10.149, 23.595], [-7.444, 12.313, 24.572], [-9.902, 14.827, 24.622], [0.095, 4.83, 24.637], [-2.406, 7.301, 24.581], [-4.946, 9.874, 24.637], [-7.512, 9.805, 25.38], [-9.968, 12.263, 25.345], [0.066, 2.272, 25.336], [-2.452, 4.775, 25.38], [-4.959, 7.29, 25.281]]}, "structure_relaxed_in_r2scan": {"lattice_angstrom": [[4.176, 4.176, 0.0], [-12.527, 12.527, 0.0], [-0.663, -3.069, 42.062]], "species": ["Pd", "Pd", "Pd", "Pd", "Pd", "Ge", "Ge", "Ge", "Ge", "Ge", "Ge", "Ge", "Ge", "Ge", "Ge", "Pd", "Pd", "Pd", "Pd", "Pd", "Pd", "Pd", "Pd", "Pd", "Pd", "Ga", "Ga", "Ga", "Ga", "Ga", "Pd", "Ga", "Sb", "Sb", "Sb", "Sb", "Sb", "Sb", "Ga", "Ga", "Ga", "Ga", "Ga", "Ga", "As", "As", "As", "As", "As", "As", "Ga", "Ga", "Ga", "Ga", "Ga", "Ga", "Sb", "Sb", "Sb", "Sb", "Sb", "Sb", "Ga", "Ga", "Ga", "Ga", "Ga", "Ga", "As", "As", "As", "As", "As", "As", "Ga", "Ga", "Ga", "Ga", "Ga", "Ga", "Sb", "Sb", "Sb", "Sb", "Sb", "Sb", "Ga", "Ga", "Ga", "Ga", "Ga", "Ga", "As", "As", "As", "As", "As", "As", "Ga", "Ga", "Ga", "Ga", "Ga", "Ga", "Sb", "Sb", "Sb", "Sb", "Sb", "Sb", "Ga", "Ga", "Ga", "Ga", "Ga", "Ga", "As", "As", "As", "As", "As", "Ga", "Ga", "Ga", "Pd", "As", "Ga", "Ga", "Ga", "Pd", "Pd", "Pd", "Pd", "Pd", "Pd", "Pd", "Pd", "Pd", "Pd", "Ge", "Ge", "Ge", "Ge", "Ge", "Ge", "Ge", "Ge", "Ge", "Ge", "Pd", "Pd", "Pd", "Pd", "Pd", "Pd", "Pd", "Pd", "Pd", "Pd", "Ge", "Ge", "Ge", "Ge", "Ge", "Ge", "Ge", "Ge", "Ge", "Ge", "Pd", "Pd", "Pd", "Pd", "Pd", "Pd", "Pd", "Pd", "Pd", "Pd", "Ge", "Ge", "Ge", "Ge", "Ge", "Ge", "Ge", "Ge", "Ge", "Ge", "Pd", "Pd", "Pd", "Pd", "Pd", "Pd", "Pd", "Pd", "Pd", "Pd", "Ge", "Ge", "Ge", "Ge", "Ge", "Ge", "Ge", "Ge", "Ge", "Ge", "Pd", "Pd", "Pd", "Pd", "Pd"], "cartesian_positions_angstrom": [[-6.362, 8.272, -16.147], [-3.895, 5.746, -16.108], [-11.37, 13.257, -16.104], [-1.329, 3.247, -16.077], [-8.978, 10.802, -16.075], [1.183, 3.282, -15.361], [-6.362, 10.8, -15.384], [-3.866, 8.332, -15.347], [-1.317, 5.8, -15.32], [-8.858, 13.328, -15.264], [-3.484, 11.201, -14.428], [-8.54, 16.102, -14.381], [1.557, 6.174, -14.378], [-6.04, 13.616, -14.283], [-1.037, 8.585, -14.235], [-7.753, 9.507, -13.872], [-2.732, 4.539, -13.784], [-5.116, 6.903, -13.786], [-0.055, 1.85, -13.741], [-10.256, 12.07, -13.664], [1.858, 4.061, -13.031], [-5.564, 11.384, -13.018], [-3.229, 9.171, -12.976], [-0.45, 6.426, -12.913], [-8.109, 14.086, -12.855], [-8.069, 11.559, -12.48], [-0.676, 3.964, -12.498], [-2.899, 6.69, -12.456], [-5.931, 8.937, -12.29], [-10.541, 14.172, -12.237], [-12.386, 12.562, -11.469], [-6.106, 6.598, -11.4], [-4.394, 10.429, -10.454], [-1.019, 2.185, -10.461], [0.267, 6.273, -10.319], [-7.458, 14.419, -10.302], [-8.791, 10.475, -10.102], [-3.918, 6.197, -10.046], [-8.307, 16.637, -8.868], [-0.051, 4.143, -8.727], [-4.188, 12.481, -8.674], [-4.166, 8.409, -8.702], [0.041, 8.261, -8.556], [-8.328, 12.534, -8.539], [-6.241, 12.482, -7.212], [-10.483, 12.64, -7.301], [-2.089, 8.377, -7.277], [-6.259, 8.341, -7.317], [2.12, 4.107, -7.41], [-2.051, 4.158, -7.217], [-6.268, 10.392, -5.886], [-10.441, 10.481, -5.93], [-2.091, 6.29, -5.897], [-6.257, 6.274, -5.907], [-10.442, 14.66, -5.896], [2.102, 6.203, -5.935], [-4.176, 10.439, -4.326], [-8.351, 10.439, -4.326], [0.0, 6.264, -4.326], [-4.176, 6.264, -4.326], [-8.351, 14.615, -4.326], [0.0, 2.088, -4.326], [-8.351, 8.351, -2.748], [-8.351, 12.527, -2.748], [-4.176, 4.176, -2.748], [-4.176, 8.351, -2.748], [0.0, 0.0, -2.748], [0.0, 4.176, -2.748], [-6.264, 12.527, -1.374], [-10.439, 12.527, -1.374], [-2.088, 8.351, -1.374], [-6.264, 8.351, -1.374], [2.088, 4.176, -1.374], [-2.088, 4.176, -1.374], [-6.264, 10.439, 0.0], [-10.439, 10.439, 0.0], [-2.088, 6.264, 0.0], [-6.264, 6.264, 0.0], [-10.439, 14.615, 0.0], [2.088, 6.264, 0.0], [-4.176, 10.439, 1.579], [-8.351, 10.439, 1.579], [0.0, 6.264, 1.579], [-4.176, 6.264, 1.579], [-8.351, 14.615, 1.579], [0.0, 2.088, 1.579], [-8.351, 8.351, 3.158], [-8.351, 12.527, 3.158], [-4.176, 4.176, 3.158], [-4.176, 8.351, 3.158], [0.0, 0.0, 3.158], [0.0, 4.176, 3.158], [-6.264, 12.527, 4.531], [-10.439, 12.527, 4.531], [-2.088, 8.351, 4.531], [-6.264, 8.351, 4.531], [2.088, 4.176, 4.531], [-2.088, 4.176, 4.531], [-6.253, 10.441, 5.904], [-10.412, 10.457, 5.911], [-2.096, 6.25, 5.885], [-6.306, 6.262, 5.886], [-10.431, 14.615, 5.97], [2.144, 6.251, 5.956], [-4.22, 6.234, 7.416], [-0.018, 6.118, 7.465], [-4.19, 10.489, 7.513], [-8.31, 10.424, 7.514], [-8.281, 14.635, 7.526], [0.03, 2.141, 7.648], [-0.154, 8.262, 8.874], [-4.298, 8.324, 8.973], [-8.033, 12.503, 9.078], [-12.463, 12.521, 9.18], [-8.337, 8.382, 9.19], [-0.368, 4.232, 9.318], [-2.186, 8.216, 10.176], [-10.136, 12.796, 10.289], [-2.524, 3.896, 10.467], [-6.212, 8.416, 10.574], [-6.119, 12.536, 10.708], [2.428, 5.853, 11.196], [-2.54, 10.296, 11.341], [-6.689, 14.792, 11.318], [-8.512, 16.562, 11.623], [0.198, 4.711, 11.885], [-10.013, 14.711, 11.97], [-4.918, 10.044, 12.239], [-2.544, 7.172, 12.387], [-2.265, 4.714, 12.84], [0.112, 2.413, 12.9], [-5.044, 7.335, 12.931], [-7.396, 9.684, 12.882], [-10.003, 12.383, 12.975], [-5.785, 12.152, 13.295], [-0.304, 6.762, 13.564], [2.091, 4.466, 13.651], [-7.884, 14.464, 13.548], [-2.861, 9.368, 13.704], [-4.473, 5.124, 14.1], [-9.462, 10.293, 14.23], [-12.097, 12.822, 14.297], [-2.008, 2.728, 14.378], [-7.163, 7.698, 14.279], [-6.708, 10.647, 15.132], [-1.663, 5.533, 15.225], [-9.163, 13.119, 15.228], [-4.221, 8.055, 15.256], [0.832, 3.059, 15.301], [-6.671, 13.162, 15.905], [-1.594, 8.068, 15.946], [-9.171, 15.653, 15.984], [0.851, 5.582, 16.038], [-4.215, 10.604, 15.991], [-8.76, 11.052, 16.642], [-11.209, 13.514, 16.7], [-1.226, 3.518, 16.736], [-3.744, 5.999, 16.6], [-6.284, 8.547, 16.632], [-4.637, 12.679, 17.375], [-7.103, 15.173, 17.398], [2.92, 5.149, 17.444], [0.408, 7.659, 17.413], [-2.105, 10.139, 17.353], [-7.422, 12.346, 18.314], [-9.926, 14.853, 18.377], [0.101, 4.824, 18.407], [-2.435, 7.316, 18.322], [-4.958, 9.832, 18.361], [-7.475, 9.806, 19.045], [-9.966, 12.315, 19.08], [0.067, 2.287, 19.099], [-2.46, 4.803, 19.083], [-4.977, 7.29, 19.04], [-5.39, 11.901, 19.772], [-7.869, 14.381, 19.778], [2.154, 4.366, 19.833], [-0.376, 6.883, 19.793], [-2.893, 9.368, 19.768], [-9.509, 10.257, 20.494], [-12.006, 12.759, 20.515], [-1.996, 2.746, 20.52], [-4.522, 5.254, 20.49], [-7.02, 7.753, 20.481], [-6.7, 10.57, 21.441], [-9.195, 13.065, 21.466], [0.824, 3.047, 21.494], [-1.675, 5.56, 21.478], [-4.199, 8.064, 21.462], [-6.662, 13.109, 22.154], [-9.148, 15.608, 22.171], [0.874, 5.594, 22.19], [-1.651, 8.107, 22.164], [-4.161, 10.62, 22.16], [-8.747, 10.993, 22.886], [-11.238, 13.52, 22.913], [-1.232, 3.512, 22.923], [-3.741, 6.001, 22.896], [-6.255, 8.54, 22.891], [-4.624, 12.657, 23.62], [-7.105, 15.148, 23.604], [2.926, 5.137, 23.602], [0.405, 7.652, 23.626], [-2.106, 10.165, 23.569], [-7.446, 12.324, 24.533], [-9.917, 14.828, 24.574], [0.1, 4.814, 24.592], [-2.415, 7.315, 24.553], [-4.945, 9.857, 24.58], [-7.495, 9.799, 25.334], [-9.959, 12.27, 25.287], [0.048, 2.282, 25.294], [-2.463, 4.787, 25.367], [-4.966, 7.298, 25.254]]}}, {"contact_face": "(001)", "contact_strains_percent": [5.0, -3.0], "area_angstrom2": 104.6, "formula": "As23Ga54Ge50Pd61Sb25", "electron_barrier_eV": 0.23, "hole_barrier_eV": 0.18, "interface_energy_J_per_m2": 0.52, "k_mesh": [4, 2, 1], "largest_force_eV_per_angstrom": 0.078, "relaxation_settled": true, "thickest_mixed_layer_angstrom": 1.5, "contact_atoms": 111, "contact_atoms_over_3.6_angstrom_from_the_semiconductors": 71, "structure_from_the_learned_potential": {"lattice_angstrom": [[4.176, 8.351, 0.0], [-8.351, 8.351, 0.0], [-3.886, 0.106, 42.076]], "species": ["Pd", "Pd", "Pd", "Pd", "Pd", "Ge", "Ge", "Ge", "Ge", "Ge", "Ge", "Ge", "Ge", "Ge", "Ge", "Pd", "Pd", "Pd", "Pd", "Pd", "Pd", "Pd", "Pd", "Pd", "Pd", "Ga", "Ga", "Ga", "Ga", "Ga", "Ga", "Pd", "Sb", "Sb", "Sb", "Sb", "Sb", "Sb", "Ga", "Ga", "Ga", "Ga", "Ga", "Ga", "As", "As", "As", "As", "As", "As", "Ga", "Ga", "Ga", "Ga", "Ga", "Ga", "Sb", "Sb", "Sb", "Sb", "Sb", "Sb", "Ga", "Ga", "Ga", "Ga", "Ga", "Ga", "As", "As", "As", "As", "As", "As", "Ga", "Ga", "Ga", "Ga", "Ga", "Ga", "Sb", "Sb", "Sb", "Sb", "Sb", "Sb", "Ga", "Ga", "Ga", "Ga", "Ga", "Ga", "As", "As", "As", "As", "As", "As", "Ga", "Ga", "Ga", "Ga", "Ga", "Ga", "Sb", "Sb", "Sb", "Sb", "Sb", "Sb", "Ga", "Ga", "Ga", "Ga", "Ga", "Ga", "As", "As", "As", "As", "As", "Sb", "Ga", "Ga", "Ga", "Ga", "Ga", "Ga", "Pd", "Pd", "Pd", "Pd", "Pd", "Pd", "Pd", "Pd", "Pd", "Pd", "Ge", "Ge", "Ge", "Ge", "Ge", "Ge", "Ge", "Ge", "Ge", "Ge", "Pd", "Pd", "Pd", "Pd", "Pd", "Pd", "Pd", "Pd", "Pd", "Pd", "Ge", "Ge", "Ge", "Ge", "Ge", "Ge", "Ge", "Ge", "Ge", "Ge", "Pd", "Pd", "Pd", "Pd", "Pd", "Pd", "Pd", "Pd", "Pd", "Pd", "Ge", "Ge", "Ge", "Ge", "Ge", "Ge", "Ge", "Ge", "Ge", "Ge", "Pd", "Pd", "Pd", "Pd", "Pd", "Pd", "Pd", "Pd", "Pd", "Pd", "Ge", "Ge", "Ge", "Ge", "Ge", "Ge", "Ge", "Ge", "Ge", "Ge", "Pd", "Pd", "Pd", "Pd", "Pd"], "cartesian_positions_angstrom": [[2.712, 7.664, -16.174], [-6.514, 9.26, -16.168], [-3.984, 4.278, -16.155], [-0.614, 6.0, -16.131], [-3.153, 11.002, -16.11], [1.807, 5.292, -15.53], [-4.028, 8.549, -15.435], [-0.704, 10.259, -15.403], [-1.524, 3.56, -15.432], [-3.2, 15.239, -15.399], [0.971, 2.416, -14.42], [-4.751, 5.862, -14.4], [1.899, 9.281, -14.308], [-1.372, 7.53, -14.246], [-3.917, 12.574, -14.253], [-4.911, 10.236, -13.882], [-2.339, 5.208, -13.851], [1.112, 6.942, -13.832], [-1.502, 11.912, -13.766], [-8.327, 8.438, -13.766], [2.102, 4.301, -13.198], [-3.646, 7.658, -13.031], [-0.264, 9.429, -12.994], [-2.619, 14.424, -12.989], [-1.045, 2.751, -12.971], [-2.728, 10.018, -12.586], [-6.071, 8.403, -12.547], [-0.168, 5.185, -12.532], [0.728, 11.796, -12.44], [3.147, 6.489, -12.435], [-6.022, 10.843, -11.486], [-0.995, 13.009, -11.047], [-3.486, 6.615, -10.516], [-0.599, 10.285, -10.375], [-0.126, 2.13, -10.46], [-3.533, 14.516, -10.335], [-0.629, 6.274, -10.127], [-3.752, 10.486, -10.044], [-8.24, 8.348, -8.888], [-4.27, 4.218, -8.757], [-0.132, 4.112, -8.707], [-4.134, 12.624, -8.593], [-4.056, 8.34, -8.565], [-0.025, 8.354, -8.579], [-2.073, 12.589, -7.21], [-6.231, 8.389, -7.342], [-6.319, 12.551, -7.367], [2.166, 8.309, -7.404], [-2.187, 4.115, -7.317], [-2.047, 8.352, -7.133], [-2.081, 10.488, -5.856], [-6.256, 6.336, -5.896], [-6.257, 10.473, -5.942], [2.085, 6.26, -5.944], [2.075, 10.38, -5.94], [-2.095, 6.2, -5.886], [0.0, 10.439, -4.326], [-4.176, 6.264, -4.326], [-4.176, 10.439, -4.326], [-4.176, 14.615, -4.326], [0.0, 2.088, -4.326], [0.0, 6.264, -4.326], [-4.176, 4.176, -2.748], [-4.176, 8.351, -2.748], [-4.176, 12.527, -2.748], [0.0, 0.0, -2.748], [0.0, 4.176, -2.748], [0.0, 8.351, -2.748], [-2.088, 12.527, -1.374], [-6.264, 8.351, -1.374], [-6.264, 12.527, -1.374], [2.088, 8.351, -1.374], [-2.088, 4.176, -1.374], [-2.088, 8.351, -1.374], [-2.088, 10.439, 0.0], [-6.264, 6.264, 0.0], [-6.264, 10.439, 0.0], [2.088, 6.264, 0.0], [2.088, 10.439, 0.0], [-2.088, 6.264, 0.0], [0.0, 10.439, 1.579], [-4.176, 6.264, 1.579], [-4.176, 10.439, 1.579], [-4.176, 14.615, 1.579], [0.0, 2.088, 1.579], [0.0, 6.264, 1.579], [-4.176, 4.176, 3.158], [-4.176, 8.351, 3.158], [-4.176, 12.527, 3.158], [0.0, 0.0, 3.158], [0.0, 4.176, 3.158], [0.0, 8.351, 3.158], [-2.088, 12.527, 4.531], [-6.264, 8.351, 4.531], [-6.264, 12.527, 4.531], [2.088, 8.351, 4.531], [-2.088, 4.176, 4.531], [-2.088, 8.351, 4.531], [-2.04, 10.429, 5.913], [-6.238, 6.267, 5.908], [-6.278, 10.445, 5.898], [2.076, 6.268, 5.92], [2.049, 10.435, 5.92], [-2.098, 6.266, 5.918], [-4.156, 10.43, 7.423], [-0.03, 2.108, 7.469], [-4.161, 14.584, 7.463], [-0.022, 6.389, 7.528], [-4.168, 6.214, 7.534], [0.003, 10.395, 7.6], [-0.048, 4.253, 8.987], [-8.329, 8.343, 9.001], [-4.135, 8.376, 9.018], [-4.023, 12.482, 9.029], [-0.098, 12.487, 9.188], [-0.102, 8.36, 9.337], [-6.212, 12.412, 10.144], [-6.234, 8.121, 10.31], [-2.096, 4.327, 10.494], [-2.157, 12.365, 10.658], [-2.263, 8.567, 10.658], [2.27, 8.302, 10.856], [-6.806, 10.327, 11.222], [-2.642, 6.41, 11.78], [-0.903, 2.486, 11.88], [-2.381, 14.478, 12.034], [0.016, 9.647, 12.544], [-5.924, 13.008, 12.495], [-2.303, 10.456, 12.502], [-5.85, 8.512, 12.888], [3.448, 6.905, 12.909], [-3.076, 3.576, 12.934], [-0.073, 5.1, 13.002], [-4.442, 6.066, 13.546], [-3.646, 12.777, 13.558], [-1.211, 7.685, 13.581], [1.232, 2.646, 13.639], [2.222, 9.35, 13.645], [-4.557, 10.42, 13.938], [1.171, 6.988, 14.105], [-1.192, 12.108, 14.078], [-7.913, 8.662, 14.262], [-2.112, 5.388, 14.341], [-2.048, 9.434, 15.07], [-5.293, 7.69, 15.202], [-4.441, 14.345, 15.254], [1.378, 10.988, 15.289], [0.525, 4.275, 15.327], [-5.353, 11.936, 15.874], [0.44, 8.601, 15.902], [-2.007, 13.647, 15.9], [-0.376, 1.928, 15.996], [-2.882, 7.008, 15.981], [-7.428, 7.797, 16.661], [-1.632, 4.455, 16.705], [-4.106, 9.49, 16.578], [1.722, 6.103, 16.592], [-0.807, 11.12, 16.57], [2.589, 8.474, 17.297], [-4.081, 5.165, 17.307], [-6.528, 10.167, 17.282], [-0.719, 6.845, 17.312], [-3.224, 11.852, 17.261], [-2.475, 14.529, 18.366], [-0.825, 2.827, 18.406], [-3.332, 7.899, 18.364], [-5.828, 12.863, 18.334], [-0.0, 9.533, 18.329], [3.412, 6.893, 19.02], [-3.284, 3.555, 19.027], [-5.76, 8.576, 19.031], [0.079, 5.231, 19.024], [-2.422, 10.258, 19.002], [2.131, 9.393, 19.748], [-4.503, 6.082, 19.751], [1.343, 2.729, 19.74], [-1.177, 7.749, 19.745], [-3.687, 12.747, 19.73], [-7.927, 8.694, 20.396], [-2.073, 5.354, 20.401], [-4.569, 10.366, 20.402], [1.264, 7.011, 20.401], [-1.248, 12.047, 20.401], [-4.481, 14.345, 21.47], [1.362, 11.011, 21.476], [-5.318, 7.674, 21.478], [0.529, 4.32, 21.472], [-1.987, 9.351, 21.463], [-2.047, 13.642, 22.132], [-0.366, 1.94, 22.133], [-2.868, 6.96, 22.132], [-5.385, 11.96, 22.132], [0.46, 8.626, 22.116], [-7.464, 7.794, 22.854], [-1.614, 4.448, 22.857], [-4.129, 9.468, 22.854], [1.722, 6.119, 22.842], [-0.796, 11.143, 22.84], [2.611, 8.494, 23.496], [-4.07, 5.174, 23.511], [-6.574, 10.168, 23.539], [-0.722, 6.83, 23.508], [-3.236, 11.841, 23.514], [-2.489, 14.554, 24.596], [-0.825, 2.85, 24.601], [-3.328, 7.877, 24.586], [-5.844, 12.861, 24.577], [-0.005, 9.534, 24.549], [3.403, 6.887, 25.233], [-3.279, 3.557, 25.229], [-5.768, 8.585, 25.29], [0.093, 5.248, 25.251], [-2.446, 10.244, 25.268]]}, "structure_relaxed_in_r2scan": {"lattice_angstrom": [[4.176, 8.351, 0.0], [-8.351, 8.351, 0.0], [-3.863, 0.084, 42.078]], "species": ["Pd", "Pd", "Pd", "Pd", "Pd", "Ge", "Ge", "Ge", "Ge", "Ge", "Ge", "Ge", "Ge", "Ge", "Ge", "Pd", "Pd", "Pd", "Pd", "Pd", "Pd", "Pd", "Pd", "Pd", "Pd", "Ga", "Ga", "Ga", "Ga", "Ga", "Ga", "Pd", "Sb", "Sb", "Sb", "Sb", "Sb", "Sb", "Ga", "Ga", "Ga", "Ga", "Ga", "Ga", "As", "As", "As", "As", "As", "As", "Ga", "Ga", "Ga", "Ga", "Ga", "Ga", "Sb", "Sb", "Sb", "Sb", "Sb", "Sb", "Ga", "Ga", "Ga", "Ga", "Ga", "Ga", "As", "As", "As", "As", "As", "As", "Ga", "Ga", "Ga", "Ga", "Ga", "Ga", "Sb", "Sb", "Sb", "Sb", "Sb", "Sb", "Ga", "Ga", "Ga", "Ga", "Ga", "Ga", "As", "As", "As", "As", "As", "As", "Ga", "Ga", "Ga", "Ga", "Ga", "Ga", "Sb", "Sb", "Sb", "Sb", "Sb", "Sb", "Ga", "Ga", "Ga", "Ga", "Ga", "Ga", "As", "As", "As", "As", "As", "Sb", "Ga", "Ga", "Ga", "Ga", "Ga", "Ga", "Pd", "Pd", "Pd", "Pd", "Pd", "Pd", "Pd", "Pd", "Pd", "Pd", "Ge", "Ge", "Ge", "Ge", "Ge", "Ge", "Ge", "Ge", "Ge", "Ge", "Pd", "Pd", "Pd", "Pd", "Pd", "Pd", "Pd", "Pd", "Pd", "Pd", "Ge", "Ge", "Ge", "Ge", "Ge", "Ge", "Ge", "Ge", "Ge", "Ge", "Pd", "Pd", "Pd", "Pd", "Pd", "Pd", "Pd", "Pd", "Pd", "Pd", "Ge", "Ge", "Ge", "Ge", "Ge", "Ge", "Ge", "Ge", "Ge", "Ge", "Pd", "Pd", "Pd", "Pd", "Pd", "Pd", "Pd", "Pd", "Pd", "Pd", "Ge", "Ge", "Ge", "Ge", "Ge", "Ge", "Ge", "Ge", "Ge", "Ge", "Pd", "Pd", "Pd", "Pd", "Pd"], "cartesian_positions_angstrom": [[2.673, 7.687, -16.195], [-6.517, 9.288, -16.185], [-3.993, 4.314, -16.166], [-0.616, 6.047, -16.135], [-3.188, 11.021, -16.127], [1.799, 5.309, -15.537], [-4.053, 8.571, -15.429], [-0.718, 10.293, -15.393], [-1.528, 3.579, -15.445], [-3.238, 15.285, -15.411], [0.941, 2.412, -14.416], [-4.768, 5.867, -14.374], [1.865, 9.292, -14.321], [-1.352, 7.546, -14.186], [-3.939, 12.616, -14.304], [-4.932, 10.255, -13.856], [-2.334, 5.233, -13.862], [1.139, 6.954, -13.796], [-1.552, 11.936, -13.768], [-8.384, 8.434, -13.723], [2.104, 4.317, -13.227], [-3.67, 7.682, -13.025], [-0.257, 9.498, -12.974], [-2.682, 14.454, -13.0], [-1.082, 2.76, -12.96], [-2.737, 10.004, -12.588], [-6.108, 8.429, -12.556], [-0.17, 5.176, -12.521], [0.699, 11.844, -12.466], [3.145, 6.43, -12.366], [-5.907, 10.962, -11.475], [-0.99, 13.038, -11.06], [-3.462, 6.596, -10.51], [-0.663, 10.257, -10.297], [-0.038, 2.09, -10.503], [-3.518, 14.504, -10.304], [-0.623, 6.241, -10.125], [-3.689, 10.454, -9.955], [-8.242, 8.34, -8.887], [-4.273, 4.225, -8.777], [-0.104, 4.072, -8.718], [-4.112, 12.62, -8.565], [-4.055, 8.283, -8.538], [-0.049, 8.32, -8.557], [-2.05, 12.594, -7.193], [-6.238, 8.389, -7.329], [-6.308, 12.541, -7.352], [2.167, 8.295, -7.4], [-2.181, 4.086, -7.334], [-2.056, 8.316, -7.1], [-2.078, 10.477, -5.856], [-6.255, 6.341, -5.886], [-6.256, 10.469, -5.935], [2.086, 6.254, -5.94], [2.073, 10.363, -5.945], [-2.094, 6.159, -5.883], [0.0, 10.439, -4.326], [-4.176, 6.264, -4.326], [-4.176, 10.439, -4.326], [-4.176, 14.615, -4.326], [0.0, 2.088, -4.326], [0.0, 6.264, -4.326], [-4.176, 4.176, -2.748], [-4.176, 8.351, -2.748], [-4.176, 12.527, -2.748], [0.0, 0.0, -2.748], [0.0, 4.176, -2.748], [0.0, 8.351, -2.748], [-2.088, 12.527, -1.374], [-6.264, 8.351, -1.374], [-6.264, 12.527, -1.374], [2.088, 8.351, -1.374], [-2.088, 4.176, -1.374], [-2.088, 8.351, -1.374], [-2.088, 10.439, 0.0], [-6.264, 6.264, 0.0], [-6.264, 10.439, 0.0], [2.088, 6.264, 0.0], [2.088, 10.439, 0.0], [-2.088, 6.264, 0.0], [0.0, 10.439, 1.579], [-4.176, 6.264, 1.579], [-4.176, 10.439, 1.579], [-4.176, 14.615, 1.579], [0.0, 2.088, 1.579], [0.0, 6.264, 1.579], [-4.176, 4.176, 3.158], [-4.176, 8.351, 3.158], [-4.176, 12.527, 3.158], [0.0, 0.0, 3.158], [0.0, 4.176, 3.158], [0.0, 8.351, 3.158], [-2.088, 12.527, 4.531], [-6.264, 8.351, 4.531], [-6.264, 12.527, 4.531], [2.088, 8.351, 4.531], [-2.088, 4.176, 4.531], [-2.088, 8.351, 4.531], [-2.034, 10.428, 5.908], [-6.23, 6.271, 5.907], [-6.266, 10.447, 5.885], [2.077, 6.268, 5.92], [2.044, 10.433, 5.917], [-2.081, 6.264, 5.926], [-4.15, 10.444, 7.405], [-0.022, 2.114, 7.444], [-4.156, 14.595, 7.451], [-0.0, 6.399, 7.551], [-4.156, 6.218, 7.527], [0.004, 10.409, 7.6], [-0.062, 4.235, 8.981], [-8.297, 8.364, 8.982], [-4.1, 8.39, 8.997], [-4.023, 12.493, 9.013], [-0.118, 12.502, 9.195], [-0.072, 8.392, 9.354], [-6.216, 12.371, 10.129], [-6.19, 8.088, 10.259], [-2.105, 4.338, 10.493], [-2.179, 12.408, 10.656], [-2.242, 8.556, 10.646], [2.349, 8.331, 10.879], [-6.692, 10.279, 11.219], [-2.599, 6.409, 11.797], [-0.917, 2.57, 11.962], [-2.407, 14.518, 11.99], [-0.017, 9.62, 12.542], [-5.965, 13.066, 12.462], [-2.318, 10.477, 12.442], [-5.859, 8.508, 12.881], [3.484, 6.912, 12.911], [-3.156, 3.559, 12.918], [-0.12, 5.117, 12.954], [-4.467, 6.081, 13.517], [-3.672, 12.778, 13.54], [-1.184, 7.672, 13.645], [1.21, 2.658, 13.571], [2.196, 9.341, 13.638], [-4.539, 10.41, 13.91], [1.196, 6.959, 14.095], [-1.234, 12.124, 14.073], [-7.914, 8.662, 14.26], [-2.153, 5.366, 14.329], [-2.081, 9.438, 15.062], [-5.299, 7.678, 15.201], [-4.452, 14.323, 15.263], [1.374, 10.991, 15.289], [0.495, 4.278, 15.283], [-5.388, 11.898, 15.85], [0.485, 8.584, 15.928], [-2.018, 13.64, 15.921], [-0.382, 1.911, 15.983], [-2.895, 7.002, 15.978], [-7.445, 7.779, 16.675], [-1.634, 4.429, 16.704], [-4.13, 9.472, 16.596], [1.702, 6.062, 16.605], [-0.824, 11.098, 16.56], [2.605, 8.452, 17.301], [-4.076, 5.165, 17.313], [-6.55, 10.169, 17.295], [-0.728, 6.85, 17.314], [-3.247, 11.845, 17.256], [-2.468, 14.522, 18.377], [-0.815, 2.821, 18.403], [-3.331, 7.895, 18.369], [-5.842, 12.849, 18.342], [-0.007, 9.539, 18.336], [3.422, 6.89, 19.021], [-3.275, 3.571, 19.028], [-5.763, 8.584, 19.026], [0.06, 5.227, 19.02], [-2.426, 10.259, 19.001], [2.14, 9.397, 19.735], [-4.505, 6.087, 19.762], [1.335, 2.732, 19.76], [-1.177, 7.753, 19.758], [-3.696, 12.746, 19.73], [-7.918, 8.681, 20.403], [-2.074, 5.352, 20.408], [-4.571, 10.357, 20.408], [1.267, 7.0, 20.397], [-1.246, 12.039, 20.401], [-4.483, 14.349, 21.466], [1.346, 11.01, 21.46], [-5.331, 7.676, 21.473], [0.52, 4.327, 21.476], [-1.993, 9.357, 21.462], [-2.059, 13.627, 22.127], [-0.384, 1.924, 22.114], [-2.869, 6.957, 22.118], [-5.39, 11.952, 22.123], [0.463, 8.62, 22.099], [-7.466, 7.786, 22.866], [-1.636, 4.436, 22.849], [-4.15, 9.459, 22.855], [1.722, 6.117, 22.84], [-0.8, 11.13, 22.839], [2.603, 8.49, 23.496], [-4.082, 5.178, 23.502], [-6.588, 10.169, 23.531], [-0.722, 6.836, 23.488], [-3.244, 11.842, 23.51], [-2.472, 14.564, 24.605], [-0.826, 2.852, 24.581], [-3.333, 7.874, 24.564], [-5.836, 12.862, 24.572], [0.002, 9.534, 24.544], [3.407, 6.896, 25.242], [-3.283, 3.566, 25.208], [-5.76, 8.604, 25.307], [0.097, 5.26, 25.218], [-2.459, 10.25, 25.258]]}}, {"contact_face": "(110)", "contact_strains_percent": [5.1, -2.7], "area_angstrom2": 87.2, "formula": "As20Ga44Ge30Pd37Sb20", "electron_barrier_eV": 0.27, "hole_barrier_eV": 0.14, "interface_energy_J_per_m2": 0.46, "k_mesh": [4, 4, 1], "largest_force_eV_per_angstrom": 0.074, "relaxation_settled": true, "thickest_mixed_layer_angstrom": 1.8, "contact_atoms": 67, "contact_atoms_over_3.6_angstrom_from_the_semiconductors": 33, "structure_from_the_learned_potential": {"lattice_angstrom": [[4.176, 8.351, 0.0], [-8.351, 4.176, 0.0], [0.824, 0.233, 36.931]], "species": ["Pd", "Pd", "Pd", "Pd", "Ge", "Ge", "Ge", "Ge", "Pd", "Pd", "Pd", "Pd", "Ge", "Ga", "Ge", "Ge", "Pd", "Pd", "Pd", "Pd", "Ga", "Ga", "Ga", "Sb", "Sb", "Sb", "Sb", "Sb", "Ga", "Ga", "Ga", "Ga", "Ga", "As", "As", "As", "As", "As", "Ga", "Ga", "Ga", "Ga", "Ga", "Sb", "Sb", "Sb", "Sb", "Sb", "Ga", "Ga", "Ga", "Ga", "Ga", "As", "As", "As", "As", "As", "Ga", "Ga", "Ga", "Ga", "Ga", "Sb", "Sb", "Sb", "Sb", "Sb", "Ga", "Ga", "Ga", "Ga", "Ga", "As", "As", "As", "As", "As", "Ga", "Ga", "Ga", "Ga", "Ga", "Sb", "Sb", "Sb", "Sb", "Sb", "Ga", "Ga", "Ga", "Ga", "Ga", "As", "As", "As", "As", "As", "Ga", "Pd", "Ga", "Ga", "Ga", "Pd", "Pd", "Pd", "Pd", "Ge", "Ga", "Ge", "Ge", "Pd", "Pd", "Pd", "Pd", "Ge", "Ge", "Ge", "Ge", "Pd", "Pd", "Pd", "Pd", "Ge", "Ge", "Ge", "Ge", "Pd", "Pd", "Pd", "Pd", "Ge", "Ge", "Ge", "Ge", "Pd", "Pd", "Pd", "Pd", "Ge", "Ge", "Ge", "Ge", "Pd", "Pd", "Pd", "Pd", "Ge", "Ge", "Ge", "Ge"], "cartesian_positions_angstrom": [[-6.893, 4.774, -15.465], [-4.777, 8.903, -15.389], [-0.557, 6.808, -15.252], [-2.724, 2.655, -15.209], [0.953, 4.84, -14.812], [-1.266, 11.1, -14.55], [-5.738, 6.717, -14.46], [0.511, 8.864, -14.136], [0.01, 2.658, -13.937], [-2.115, 8.871, -13.949], [2.161, 6.889, -13.936], [-4.197, 4.721, -13.859], [0.054, 0.103, -13.275], [-2.157, 6.438, -13.224], [-2.033, 3.697, -12.902], [-4.234, 9.664, -12.902], [0.002, 5.366, -12.557], [-4.384, 7.212, -12.468], [-2.026, 1.224, -12.223], [-2.286, 11.213, -12.15], [1.609, 3.62, -11.881], [-5.669, 5.126, -11.577], [1.809, 7.071, -11.444], [-0.045, 10.408, -10.709], [-0.048, 1.984, -10.363], [-4.174, 10.528, -10.184], [-0.579, 6.197, -10.125], [-3.571, 6.365, -10.072], [-4.07, 4.009, -8.807], [-0.085, 8.498, -8.792], [-0.094, 4.055, -8.651], [-4.14, 8.432, -8.571], [0.047, 0.06, -8.57], [-6.171, 4.187, -7.333], [2.052, 4.171, -7.329], [2.042, 8.359, -7.353], [-2.115, 4.106, -7.235], [-2.06, 8.423, -7.227], [-2.076, 10.498, -5.888], [-6.249, 6.266, -5.928], [2.072, 6.275, -5.939], [-2.1, 2.034, -5.893], [-2.088, 6.265, -5.91], [-4.176, 2.088, -4.326], [-4.176, 6.264, -4.326], [-4.176, 10.439, -4.326], [0.0, 2.088, -4.326], [0.0, 6.264, -4.326], [-4.176, 4.176, -2.748], [-4.176, 8.351, -2.748], [0.0, 0.0, -2.748], [0.0, 4.176, -2.748], [0.0, 8.351, -2.748], [-6.264, 4.176, -1.374], [2.088, 4.176, -1.374], [2.088, 8.351, -1.374], [-2.088, 4.176, -1.374], [-2.088, 8.351, -1.374], [-2.088, 10.439, 0.0], [-6.264, 6.264, 0.0], [2.088, 6.264, 0.0], [-2.088, 2.088, 0.0], [-2.088, 6.264, 0.0], [-4.176, 2.088, 1.579], [-4.176, 6.264, 1.579], [-4.176, 10.439, 1.579], [0.0, 2.088, 1.579], [0.0, 6.264, 1.579], [-4.176, 4.176, 3.158], [-4.176, 8.351, 3.158], [0.0, 0.0, 3.158], [0.0, 4.176, 3.158], [0.0, 8.351, 3.158], [-6.264, 4.176, 4.531], [2.088, 4.176, 4.531], [2.088, 8.351, 4.531], [-2.088, 4.176, 4.531], [-2.088, 8.351, 4.531], [-2.076, 10.449, 5.919], [-6.246, 6.263, 5.905], [2.064, 6.261, 5.933], [-2.104, 2.084, 5.911], [-2.079, 6.264, 5.904], [0.002, 2.163, 7.456], [-4.175, 10.415, 7.475], [-4.153, 6.17, 7.481], [-4.171, 2.114, 7.539], [-0.035, 6.267, 7.554], [-0.046, 0.049, 8.955], [-4.169, 8.268, 8.997], [-0.026, 8.382, 9.131], [-0.14, 4.173, 9.158], [-4.056, 4.165, 9.213], [-6.303, 4.168, 10.355], [2.072, 4.166, 10.33], [2.116, 8.438, 10.419], [-2.187, 8.338, 10.508], [-2.058, 4.031, 10.768], [2.73, 6.278, 11.444], [-5.744, 6.328, 11.626], [-3.086, 10.376, 11.745], [0.292, 1.666, 12.116], [-1.578, 6.247, 11.957], [-2.131, 1.816, 12.238], [-5.729, 3.74, 12.793], [-3.424, 7.786, 12.856], [0.701, 5.861, 13.047], [-0.264, 10.085, 13.239], [-6.048, 8.068, 13.34], [1.764, 8.029, 13.604], [-4.392, 5.663, 13.678], [-4.898, 10.208, 14.027], [-0.881, 7.876, 14.297], [-3.085, 3.619, 14.345], [-7.032, 5.778, 14.429], [-0.989, 5.189, 14.69], [-2.924, 11.621, 14.772], [-1.009, 2.362, 14.801], [-3.053, 8.816, 15.118], [1.156, 4.182, 15.619], [-0.921, 10.378, 15.805], [-2.993, 6.275, 15.735], [3.28, 8.326, 15.784], [0.666, 8.405, 16.193], [-5.601, 6.393, 16.324], [-3.928, 4.082, 16.663], [2.411, 6.095, 16.508], [-0.272, 6.22, 17.071], [-6.57, 4.179, 17.142], [-2.376, 2.107, 17.095], [-4.417, 8.313, 17.283], [-0.275, 3.662, 17.665], [-2.408, 9.988, 17.772], [-2.352, 7.099, 18.104], [-0.388, 0.893, 18.14], [-0.315, 8.779, 18.584], [-6.596, 6.614, 18.731], [-2.39, 4.562, 18.681], [-4.563, 10.903, 18.61], [1.153, 6.756, 19.195], [-5.043, 4.58, 19.182], [-3.296, 2.363, 19.632], [-5.471, 8.69, 19.581], [0.254, 4.541, 20.092], [-1.752, 10.748, 20.208], [2.351, 8.687, 20.286], [-3.897, 6.639, 20.076], [0.183, 2.02, 20.696], [-1.763, 8.222, 20.675], [-1.866, 5.433, 21.088], [-3.891, 11.69, 21.042]]}, "structure_relaxed_in_r2scan": {"lattice_angstrom": [[4.176, 8.351, 0.0], [-8.351, 4.176, 0.0], [0.826, 0.264, 36.912]], "species": ["Pd", "Pd", "Pd", "Pd", "Ge", "Ge", "Ge", "Ge", "Pd", "Pd", "Pd", "Pd", "Ge", "Ga", "Ge", "Ge", "Pd", "Pd", "Pd", "Pd", "Ga", "Ga", "Ga", "Sb", "Sb", "Sb", "Sb", "Sb", "Ga", "Ga", "Ga", "Ga", "Ga", "As", "As", "As", "As", "As", "Ga", "Ga", "Ga", "Ga", "Ga", "Sb", "Sb", "Sb", "Sb", "Sb", "Ga", "Ga", "Ga", "Ga", "Ga", "As", "As", "As", "As", "As", "Ga", "Ga", "Ga", "Ga", "Ga", "Sb", "Sb", "Sb", "Sb", "Sb", "Ga", "Ga", "Ga", "Ga", "Ga", "As", "As", "As", "As", "As", "Ga", "Ga", "Ga", "Ga", "Ga", "Sb", "Sb", "Sb", "Sb", "Sb", "Ga", "Ga", "Ga", "Ga", "Ga", "As", "As", "As", "As", "As", "Ga", "Pd", "Ga", "Ga", "Ga", "Pd", "Pd", "Pd", "Pd", "Ge", "Ga", "Ge", "Ge", "Pd", "Pd", "Pd", "Pd", "Ge", "Ge", "Ge", "Ge", "Pd", "Pd", "Pd", "Pd", "Ge", "Ge", "Ge", "Ge", "Pd", "Pd", "Pd", "Pd", "Ge", "Ge", "Ge", "Ge", "Pd", "Pd", "Pd", "Pd", "Ge", "Ge", "Ge", "Ge", "Pd", "Pd", "Pd", "Pd", "Ge", "Ge", "Ge", "Ge"], "cartesian_positions_angstrom": [[-6.891, 4.774, -15.446], [-4.788, 8.935, -15.425], [-0.559, 6.828, -15.229], [-2.727, 2.673, -15.249], [0.968, 4.852, -14.805], [-1.28, 11.079, -14.545], [-5.741, 6.742, -14.472], [0.501, 8.892, -14.116], [-0.005, 2.674, -13.926], [-2.138, 8.852, -13.899], [2.156, 6.928, -13.924], [-4.201, 4.714, -13.892], [0.052, 0.102, -13.266], [-2.162, 6.391, -13.215], [-2.064, 3.675, -12.916], [-4.28, 9.639, -12.902], [0.028, 5.417, -12.537], [-4.376, 7.176, -12.47], [-2.028, 1.21, -12.18], [-2.304, 11.189, -12.109], [1.618, 3.636, -11.946], [-5.686, 5.119, -11.624], [1.824, 7.022, -11.453], [-0.058, 10.39, -10.674], [-0.016, 1.989, -10.374], [-4.185, 10.542, -10.176], [-0.604, 6.203, -10.102], [-3.56, 6.366, -10.065], [-4.056, 4.007, -8.817], [-0.08, 8.494, -8.775], [-0.104, 4.051, -8.646], [-4.133, 8.439, -8.568], [0.065, 0.074, -8.571], [-6.152, 4.189, -7.331], [2.054, 4.169, -7.325], [2.05, 8.36, -7.35], [-2.119, 4.103, -7.219], [-2.06, 8.432, -7.212], [-2.074, 10.508, -5.884], [-6.246, 6.268, -5.927], [2.074, 6.272, -5.94], [-2.101, 2.027, -5.886], [-2.088, 6.268, -5.911], [-4.176, 2.088, -4.326], [-4.176, 6.264, -4.326], [-4.176, 10.439, -4.326], [0.0, 2.088, -4.326], [0.0, 6.264, -4.326], [-4.176, 4.176, -2.748], [-4.176, 8.351, -2.748], [0.0, 0.0, -2.748], [0.0, 4.176, -2.748], [0.0, 8.351, -2.748], [-6.264, 4.176, -1.374], [2.088, 4.176, -1.374], [2.088, 8.351, -1.374], [-2.088, 4.176, -1.374], [-2.088, 8.351, -1.374], [-2.088, 10.439, 0.0], [-6.264, 6.264, 0.0], [2.088, 6.264, 0.0], [-2.088, 2.088, 0.0], [-2.088, 6.264, 0.0], [-4.176, 2.088, 1.579], [-4.176, 6.264, 1.579], [-4.176, 10.439, 1.579], [0.0, 2.088, 1.579], [0.0, 6.264, 1.579], [-4.176, 4.176, 3.158], [-4.176, 8.351, 3.158], [0.0, 0.0, 3.158], [0.0, 4.176, 3.158], [0.0, 8.351, 3.158], [-6.264, 4.176, 4.531], [2.088, 4.176, 4.531], [2.088, 8.351, 4.531], [-2.088, 4.176, 4.531], [-2.088, 8.351, 4.531], [-2.074, 10.446, 5.914], [-6.249, 6.261, 5.897], [2.061, 6.261, 5.928], [-2.09, 2.08, 5.907], [-2.071, 6.263, 5.903], [0.012, 2.154, 7.461], [-4.177, 10.408, 7.466], [-4.155, 6.164, 7.464], [-4.161, 2.086, 7.512], [-0.031, 6.27, 7.552], [-0.022, 0.027, 8.963], [-4.161, 8.26, 8.981], [-0.019, 8.38, 9.144], [-0.117, 4.176, 9.146], [-4.037, 4.135, 9.162], [-6.247, 4.203, 10.305], [2.089, 4.182, 10.314], [2.131, 8.421, 10.408], [-2.204, 8.323, 10.5], [-2.055, 4.033, 10.721], [2.769, 6.283, 11.464], [-5.816, 6.336, 11.624], [-3.086, 10.366, 11.696], [0.23, 1.758, 12.2], [-1.622, 6.22, 11.953], [-2.171, 1.825, 12.177], [-5.763, 3.746, 12.738], [-3.431, 7.761, 12.886], [0.691, 5.856, 13.006], [-0.274, 10.122, 13.272], [-6.019, 8.059, 13.388], [1.739, 8.043, 13.597], [-4.424, 5.64, 13.658], [-4.932, 10.21, 14.057], [-0.868, 7.883, 14.274], [-3.042, 3.63, 14.313], [-7.057, 5.783, 14.442], [-0.97, 5.232, 14.688], [-2.917, 11.602, 14.756], [-0.98, 2.418, 14.923], [-3.039, 8.838, 15.123], [1.138, 4.182, 15.628], [-0.889, 10.354, 15.83], [-2.98, 6.284, 15.709], [3.283, 8.329, 15.762], [0.682, 8.382, 16.202], [-5.564, 6.36, 16.288], [-3.907, 4.073, 16.662], [2.41, 6.102, 16.533], [-0.278, 6.201, 17.096], [-6.557, 4.135, 17.152], [-2.38, 2.072, 17.137], [-4.426, 8.317, 17.254], [-0.309, 3.663, 17.672], [-2.425, 9.966, 17.764], [-2.365, 7.087, 18.098], [-0.36, 0.88, 18.132], [-0.334, 8.788, 18.563], [-6.606, 6.624, 18.677], [-2.4, 4.554, 18.734], [-4.555, 10.877, 18.641], [1.15, 6.795, 19.196], [-5.031, 4.603, 19.178], [-3.343, 2.361, 19.641], [-5.494, 8.684, 19.569], [0.256, 4.578, 20.071], [-1.779, 10.791, 20.166], [2.344, 8.728, 20.247], [-3.905, 6.657, 20.077], [0.19, 2.043, 20.676], [-1.774, 8.266, 20.676], [-1.844, 5.472, 21.083], [-3.887, 11.748, 21.036]]}}, {"contact_face": "(001)", "contact_strains_percent": [5.5, -3.5], "area_angstrom2": 104.6, "formula": "As24Ga54Ge40Pd52Sb24", "electron_barrier_eV": 0.22, "hole_barrier_eV": 0.19, "interface_energy_J_per_m2": 0.53, "k_mesh": [4, 2, 1], "largest_force_eV_per_angstrom": 0.096, "relaxation_settled": true, "thickest_mixed_layer_angstrom": 0.8, "contact_atoms": 92, "contact_atoms_over_3.6_angstrom_from_the_semiconductors": 53, "structure_from_the_learned_potential": {"lattice_angstrom": [[4.176, 8.351, 0.0], [-8.351, 8.351, 0.0], [4.323, -1.805, 38.961]], "species": ["Pd", "Pd", "Pd", "Pd", "Pd", "Ge", "Ge", "Ge", "Ge", "Ge", "Ge", "Ge", "Ge", "Ge", "Ge", "Pd", "Pd", "Pd", "Pd", "Pd", "Pd", "Pd", "Pd", "Pd", "Ga", "Pd", "Ga", "Ga", "Ga", "Ga", "Pd", "Ga", "Sb", "Sb", "Sb", "Sb", "Sb", "Sb", "Ga", "Ga", "Ga", "Ga", "Ga", "Ga", "As", "As", "As", "As", "As", "As", "Ga", "Ga", "Ga", "Ga", "Ga", "Ga", "Sb", "Sb", "Sb", "Sb", "Sb", "Sb", "Ga", "Ga", "Ga", "Ga", "Ga", "Ga", "As", "As", "As", "As", "As", "As", "Ga", "Ga", "Ga", "Ga", "Ga", "Ga", "Sb", "Sb", "Sb", "Sb", "Sb", "Sb", "Ga", "Ga", "Ga", "Ga", "Ga", "Ga", "As", "As", "As", "As", "As", "As", "Ga", "Ga", "Ga", "Ga", "Ga", "Ga", "Sb", "Sb", "Sb", "Sb", "Sb", "Sb", "Ga", "Ga", "Ga", "Ga", "Ga", "Ga", "As", "As", "As", "As", "As", "As", "Ga", "Ga", "Pd", "Ga", "Ga", "Ga", "Ga", "Pd", "Pd", "Pd", "Pd", "Pd", "Pd", "Pd", "Pd", "Pd", "Pd", "Ge", "Ge", "Ge", "Ge", "Ge", "Ge", "Ge", "Ge", "Ge", "Ge", "Pd", "Pd", "Pd", "Pd", "Pd", "Pd", "Pd", "Pd", "Pd", "Pd", "Ge", "Ge", "Ge", "Ge", "Ge", "Ge", "Ge", "Ge", "Ge", "Ge", "Pd", "Pd", "Pd", "Pd", "Pd", "Pd", "Pd", "Pd", "Pd", "Pd", "Ge", "Ge", "Ge", "Ge", "Ge", "Ge", "Ge", "Ge", "Ge", "Ge", "Pd", "Pd", "Pd", "Pd", "Pd"], "cartesian_positions_angstrom": [[-0.04, 8.437, -15.967], [-5.857, 6.869, -15.963], [-0.821, 11.904, -15.966], [-6.694, 10.221, -15.978], [0.862, 5.378, -15.912], [-4.525, 9.075, -15.23], [-5.292, 12.452, -15.233], [2.213, 7.474, -15.115], [1.518, 10.818, -15.114], [-3.533, 5.758, -15.033], [-2.634, 11.324, -14.304], [-3.511, 14.737, -14.287], [-0.11, 1.361, -14.217], [-0.825, 4.832, -14.174], [-1.918, 8.029, -14.054], [-0.413, 10.068, -13.765], [-1.378, 13.528, -13.671], [-6.361, 8.52, -13.624], [1.324, 3.539, -13.613], [0.399, 7.148, -13.398], [-4.229, 12.724, -12.939], [-3.675, 9.496, -12.91], [3.31, 7.655, -12.819], [-1.419, 2.878, -12.764], [-4.573, 7.204, -12.506], [-2.284, 5.939, -12.476], [-3.739, 3.804, -12.448], [1.361, 9.175, -12.112], [1.893, 5.504, -12.101], [-6.105, 10.364, -11.865], [-1.913, 11.373, -11.774], [-2.04, 13.769, -11.18], [-0.265, 6.194, -10.515], [-0.071, 2.117, -10.468], [-4.369, 14.67, -10.348], [-3.933, 10.505, -10.274], [-0.135, 10.374, -10.135], [-3.794, 6.258, -10.089], [-0.021, 4.144, -8.786], [-0.046, 0.096, -8.74], [-0.088, 8.169, -8.69], [-4.238, 12.592, -8.662], [-4.086, 8.426, -8.613], [0.097, 12.452, -8.535], [-2.092, 12.573, -7.303], [-6.267, 8.377, -7.36], [-6.314, 12.533, -7.319], [2.052, 8.335, -7.341], [-2.007, 4.155, -7.237], [-2.069, 8.345, -7.2], [-2.081, 10.484, -5.898], [-6.263, 6.304, -5.923], [-6.27, 10.447, -5.931], [2.084, 6.263, -5.928], [2.086, 10.402, -5.907], [-2.085, 6.243, -5.875], [0.0, 10.439, -4.326], [-4.176, 6.264, -4.326], [-4.176, 10.439, -4.326], [-4.176, 14.615, -4.326], [0.0, 2.088, -4.326], [0.0, 6.264, -4.326], [-4.176, 4.176, -2.748], [-4.176, 8.351, -2.748], [-4.176, 12.527, -2.748], [0.0, 0.0, -2.748], [0.0, 4.176, -2.748], [0.0, 8.351, -2.748], [-2.088, 12.527, -1.374], [-6.264, 8.351, -1.374], [-6.264, 12.527, -1.374], [2.088, 8.351, -1.374], [-2.088, 4.176, -1.374], [-2.088, 8.351, -1.374], [-2.088, 10.439, 0.0], [-6.264, 6.264, 0.0], [-6.264, 10.439, 0.0], [2.088, 6.264, 0.0], [2.088, 10.439, 0.0], [-2.088, 6.264, 0.0], [0.0, 10.439, 1.579], [-4.176, 6.264, 1.579], [-4.176, 10.439, 1.579], [-4.176, 14.615, 1.579], [0.0, 2.088, 1.579], [0.0, 6.264, 1.579], [-4.176, 4.176, 3.158], [-4.176, 8.351, 3.158], [-4.176, 12.527, 3.158], [0.0, 0.0, 3.158], [0.0, 4.176, 3.158], [0.0, 8.351, 3.158], [-2.088, 12.527, 4.531], [-6.264, 8.351, 4.531], [-6.264, 12.527, 4.531], [2.088, 8.351, 4.531], [-2.088, 4.176, 4.531], [-2.088, 8.351, 4.531], [-2.08, 10.434, 5.907], [-6.24, 6.271, 5.929], [-6.276, 10.432, 5.911], [2.074, 6.273, 5.924], [2.086, 10.426, 5.912], [-2.091, 6.276, 5.896], [-4.174, 10.402, 7.482], [-4.174, 14.62, 7.488], [-0.008, 2.084, 7.503], [-0.002, 10.352, 7.501], [-4.132, 6.375, 7.524], [-0.037, 6.27, 7.511], [-4.124, 4.188, 8.91], [-4.224, 12.495, 9.014], [0.011, 4.183, 9.082], [-8.305, 8.347, 9.088], [-0.114, 8.292, 9.209], [-4.128, 8.441, 9.242], [-2.039, 12.62, 10.24], [-2.096, 3.872, 10.396], [2.096, 8.122, 10.449], [2.072, 4.199, 10.47], [-6.286, 8.51, 10.552], [-2.121, 8.388, 10.788], [-1.144, 10.665, 11.432], [-6.116, 6.319, 11.613], [-6.998, 10.544, 11.799], [1.592, 10.105, 11.752], [2.461, 6.179, 12.004], [-3.162, 4.889, 12.417], [-4.82, 11.266, 12.627], [3.751, 8.518, 12.981], [-1.079, 3.348, 12.997], [-2.163, 7.09, 13.027], [-3.752, 13.602, 13.072], [-2.807, 9.931, 13.132], [0.127, 11.041, 13.62], [0.975, 7.447, 13.719], [-5.573, 9.031, 13.756], [1.72, 4.382, 13.736], [-5.006, 5.903, 13.77], [-0.539, 5.513, 14.219], [0.592, 2.048, 14.266], [-2.12, 12.081, 14.333], [-7.149, 7.201, 14.402], [-1.048, 8.786, 14.446], [-2.165, 3.161, 15.267], [2.766, 8.136, 15.266], [-3.082, 6.5, 15.29], [-4.794, 13.154, 15.367], [-3.87, 9.731, 15.397], [-6.118, 10.932, 16.061], [-0.27, 12.553, 16.052], [0.657, 9.378, 16.09], [1.326, 5.898, 16.096], [-5.3, 7.56, 16.142], [-3.216, 11.78, 16.772], [-4.049, 15.148, 16.759], [-0.654, 1.744, 16.745], [-1.526, 5.151, 16.728], [-2.298, 8.425, 16.834], [-1.791, 13.937, 17.525], [-6.797, 8.972, 17.559], [0.681, 3.944, 17.504], [-0.085, 7.33, 17.542], [-0.968, 10.646, 17.546], [-3.334, 4.579, 18.404], [-4.172, 7.909, 18.47], [-5.032, 11.248, 18.441], [2.482, 6.238, 18.424], [1.708, 9.595, 18.467], [-1.922, 6.743, 19.189], [-2.793, 10.14, 19.193], [-3.634, 13.477, 19.166], [3.912, 8.43, 19.2], [-1.111, 3.446, 19.173], [-4.87, 5.919, 19.909], [-5.697, 9.301, 19.954], [1.781, 4.256, 19.904], [1.001, 7.597, 19.935], [0.145, 10.974, 19.91], [-2.107, 12.113, 20.645], [-2.911, 15.426, 20.687], [0.427, 2.07, 20.676], [-0.404, 5.4, 20.675], [-1.259, 8.744, 20.625], [-3.036, 6.446, 21.549], [-3.865, 9.861, 21.601], [-4.742, 13.135, 21.52], [2.826, 8.095, 21.601], [-2.211, 3.106, 21.562], [-0.285, 12.651, 22.314], [-5.249, 7.588, 22.346], [-6.076, 11.001, 22.37], [1.395, 5.89, 22.392], [0.559, 9.255, 22.29]]}, "structure_relaxed_in_r2scan": {"lattice_angstrom": [[4.176, 8.351, 0.0], [-8.351, 8.351, 0.0], [4.332, -1.807, 38.956]], "species": ["Pd", "Pd", "Pd", "Pd", "Pd", "Ge", "Ge", "Ge", "Ge", "Ge", "Ge", "Ge", "Ge", "Ge", "Ge", "Pd", "Pd", "Pd", "Pd", "Pd", "Pd", "Pd", "Pd", "Pd", "Ga", "Pd", "Ga", "Ga", "Ga", "Ga", "Pd", "Ga", "Sb", "Sb", "Sb", "Sb", "Sb", "Sb", "Ga", "Ga", "Ga", "Ga", "Ga", "Ga", "As", "As", "As", "As", "As", "As", "Ga", "Ga", "Ga", "Ga", "Ga", "Ga", "Sb", "Sb", "Sb", "Sb", "Sb", "Sb", "Ga", "Ga", "Ga", "Ga", "Ga", "Ga", "As", "As", "As", "As", "As", "As", "Ga", "Ga", "Ga", "Ga", "Ga", "Ga", "Sb", "Sb", "Sb", "Sb", "Sb", "Sb", "Ga", "Ga", "Ga", "Ga", "Ga", "Ga", "As", "As", "As", "As", "As", "As", "Ga", "Ga", "Ga", "Ga", "Ga", "Ga", "Sb", "Sb", "Sb", "Sb", "Sb", "Sb", "Ga", "Ga", "Ga", "Ga", "Ga", "Ga", "As", "As", "As", "As", "As", "As", "Ga", "Ga", "Pd", "Ga", "Ga", "Ga", "Ga", "Pd", "Pd", "Pd", "Pd", "Pd", "Pd", "Pd", "Pd", "Pd", "Pd", "Ge", "Ge", "Ge", "Ge", "Ge", "Ge", "Ge", "Ge", "Ge", "Ge", "Pd", "Pd", "Pd", "Pd", "Pd", "Pd", "Pd", "Pd", "Pd", "Pd", "Ge", "Ge", "Ge", "Ge", "Ge", "Ge", "Ge", "Ge", "Ge", "Ge", "Pd", "Pd", "Pd", "Pd", "Pd", "Pd", "Pd", "Pd", "Pd", "Pd", "Ge", "Ge", "Ge", "Ge", "Ge", "Ge", "Ge", "Ge", "Ge", "Ge", "Pd", "Pd", "Pd", "Pd", "Pd"], "cartesian_positions_angstrom": [[-0.042, 8.486, -15.996], [-5.855, 6.898, -15.991], [-0.776, 11.886, -15.978], [-6.698, 10.232, -15.992], [0.83, 5.338, -15.926], [-4.541, 9.084, -15.237], [-5.306, 12.452, -15.245], [2.195, 7.452, -15.125], [1.523, 10.78, -15.124], [-3.584, 5.765, -15.063], [-2.591, 11.314, -14.311], [-3.556, 14.742, -14.32], [-0.083, 1.387, -14.212], [-0.839, 4.857, -14.134], [-1.902, 8.043, -14.084], [-0.356, 10.078, -13.73], [-1.439, 13.523, -13.698], [-6.366, 8.496, -13.611], [1.33, 3.578, -13.591], [0.388, 7.135, -13.412], [-4.237, 12.698, -12.932], [-3.685, 9.525, -12.92], [3.284, 7.652, -12.811], [-1.466, 2.85, -12.788], [-4.51, 7.193, -12.56], [-2.242, 5.972, -12.349], [-3.739, 3.88, -12.432], [1.368, 9.151, -12.075], [1.928, 5.518, -12.06], [-6.098, 10.353, -11.862], [-1.918, 11.405, -11.762], [-2.041, 13.844, -11.244], [-0.201, 6.176, -10.478], [-0.077, 2.109, -10.483], [-4.354, 14.67, -10.324], [-3.942, 10.489, -10.262], [-0.122, 10.372, -10.133], [-3.824, 6.257, -10.087], [-0.039, 4.126, -8.771], [-0.05, 0.111, -8.735], [-0.096, 8.18, -8.681], [-4.24, 12.576, -8.662], [-4.082, 8.426, -8.608], [0.103, 12.45, -8.531], [-2.094, 12.573, -7.301], [-6.271, 8.378, -7.354], [-6.322, 12.524, -7.317], [2.045, 8.327, -7.332], [-2.008, 4.141, -7.214], [-2.073, 8.331, -7.182], [-2.078, 10.482, -5.899], [-6.264, 6.304, -5.921], [-6.271, 10.442, -5.928], [2.083, 6.254, -5.926], [2.088, 10.384, -5.899], [-2.086, 6.234, -5.864], [0.0, 10.439, -4.326], [-4.176, 6.264, -4.326], [-4.176, 10.439, -4.326], [-4.176, 14.615, -4.326], [0.0, 2.088, -4.326], [0.0, 6.264, -4.326], [-4.176, 4.176, -2.748], [-4.176, 8.351, -2.748], [-4.176, 12.527, -2.748], [0.0, 0.0, -2.748], [0.0, 4.176, -2.748], [0.0, 8.351, -2.748], [-2.088, 12.527, -1.374], [-6.264, 8.351, -1.374], [-6.264, 12.527, -1.374], [2.088, 8.351, -1.374], [-2.088, 4.176, -1.374], [-2.088, 8.351, -1.374], [-2.088, 10.439, 0.0], [-6.264, 6.264, 0.0], [-6.264, 10.439, 0.0], [2.088, 6.264, 0.0], [2.088, 10.439, 0.0], [-2.088, 6.264, 0.0], [0.0, 10.439, 1.579], [-4.176, 6.264, 1.579], [-4.176, 10.439, 1.579], [-4.176, 14.615, 1.579], [0.0, 2.088, 1.579], [0.0, 6.264, 1.579], [-4.176, 4.176, 3.158], [-4.176, 8.351, 3.158], [-4.176, 12.527, 3.158], [0.0, 0.0, 3.158], [0.0, 4.176, 3.158], [0.0, 8.351, 3.158], [-2.088, 12.527, 4.531], [-6.264, 8.351, 4.531], [-6.264, 12.527, 4.531], [2.088, 8.351, 4.531], [-2.088, 4.176, 4.531], [-2.088, 8.351, 4.531], [-2.093, 10.433, 5.909], [-6.241, 6.267, 5.933], [-6.278, 10.427, 5.914], [2.086, 6.276, 5.919], [2.088, 10.424, 5.909], [-2.102, 6.278, 5.892], [-4.186, 10.394, 7.491], [-4.175, 14.622, 7.496], [-0.012, 2.091, 7.503], [-0.005, 10.344, 7.486], [-4.135, 6.387, 7.53], [-0.037, 6.273, 7.482], [-4.125, 4.18, 8.888], [-4.263, 12.492, 9.021], [-0.022, 4.202, 9.067], [-8.313, 8.355, 9.101], [-0.126, 8.284, 9.186], [-4.123, 8.441, 9.266], [-2.06, 12.596, 10.202], [-2.102, 3.821, 10.37], [2.078, 8.119, 10.446], [2.024, 4.229, 10.46], [-6.285, 8.475, 10.575], [-2.107, 8.376, 10.783], [-1.201, 10.681, 11.458], [-6.11, 6.272, 11.6], [-7.001, 10.541, 11.789], [1.678, 10.082, 11.8], [2.504, 6.186, 11.979], [-3.157, 4.942, 12.355], [-4.816, 11.277, 12.613], [3.764, 8.52, 12.928], [-1.072, 3.398, 12.997], [-2.106, 7.09, 13.022], [-3.732, 13.595, 13.067], [-2.852, 9.907, 13.134], [0.128, 11.057, 13.559], [0.98, 7.463, 13.694], [-5.601, 9.04, 13.72], [1.744, 4.399, 13.73], [-4.969, 5.926, 13.752], [-0.511, 5.523, 14.261], [0.563, 2.057, 14.268], [-2.095, 12.107, 14.355], [-7.136, 7.196, 14.399], [-1.042, 8.824, 14.44], [-2.196, 3.163, 15.25], [2.793, 8.124, 15.234], [-3.049, 6.509, 15.294], [-4.783, 13.123, 15.38], [-3.914, 9.688, 15.382], [-6.12, 10.939, 16.044], [-0.245, 12.608, 16.063], [0.696, 9.35, 16.082], [1.361, 5.936, 16.101], [-5.273, 7.53, 16.133], [-3.195, 11.705, 16.752], [-4.049, 15.126, 16.758], [-0.648, 1.763, 16.687], [-1.5, 5.125, 16.728], [-2.333, 8.449, 16.842], [-1.822, 13.92, 17.532], [-6.801, 8.953, 17.529], [0.704, 3.952, 17.498], [-0.109, 7.333, 17.536], [-0.947, 10.638, 17.526], [-3.296, 4.592, 18.426], [-4.175, 7.913, 18.474], [-5.029, 11.245, 18.434], [2.502, 6.268, 18.439], [1.71, 9.611, 18.442], [-1.939, 6.781, 19.189], [-2.788, 10.129, 19.21], [-3.656, 13.417, 19.15], [3.9, 8.501, 19.178], [-1.088, 3.388, 19.155], [-4.908, 5.915, 19.888], [-5.722, 9.282, 19.935], [1.773, 4.256, 19.909], [0.992, 7.62, 19.922], [0.153, 10.961, 19.905], [-2.1, 12.105, 20.636], [-2.915, 15.437, 20.645], [0.46, 2.094, 20.688], [-0.408, 5.405, 20.647], [-1.232, 8.767, 20.636], [-3.054, 6.44, 21.517], [-3.891, 9.836, 21.586], [-4.751, 13.136, 21.524], [2.818, 8.11, 21.563], [-2.196, 3.101, 21.558], [-0.29, 12.646, 22.282], [-5.239, 7.582, 22.34], [-6.062, 10.987, 22.398], [1.399, 5.911, 22.384], [0.576, 9.249, 22.307]]}}], "notes_on_the_results": {"notes": ["at electron barriers under 0.19 eV the Fermi level is inside r²SCAN's own conduction band, whose electrons may hold the barrier up", "in 2 of its 4 cells the two crystals have mixed, so the interface isn't abrupt: the barrier there is that of the mixed layer found, and not of the contact's own crystal and face, and the interface energy includes the heat of that reaction, as far as this thin cell and short search let it go", "the search could add or remove atoms at the chemical potentials given, as if from a reservoir, and the interface energy includes what that gained; had the two crystals been their only source, with pure elements left over or the alloy's proportions shifted, the same cells would give 0.95 J/m², or less if those elements reacted in turn", "along (001) this ordered alloy is a stack of pure planes, and the search tried only three of each face's four endings, so which parent compound's layer meets the contact, and a surplus of up to a plane, may come from that limit or from only a slight preference"]}, "run_times": ["structure search with the learned potential PET-MAD, 7 runs (126 to 214 atoms): 457 to 1,341 s each on 16 vCPUs (AMD EPYC, Intel Xeon).", "r²SCAN relaxation in our DFT code, 3 runs (194 to 214 atoms): 201 to 476 s each on 60 vCPUs (Intel Xeon).", "r²SCAN single point in our DFT code (214 atoms): 1,673 s on 60 vCPUs (Intel Xeon).", "r²SCAN single point in our DFT code, 3 runs (151 to 213 atoms): 169 to 307 s each on 60 vCPUs (Intel Xeon).", "r²SCAN relaxation in our DFT code (151 atoms): 203 s on 16 vCPUs (AMD EPYC)."]}